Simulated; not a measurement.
{"series": "Ions by the loss of Me from GeMe2Fₙ, in the gas", "what_changes": "the number of F ligands, n", "about": "These values are gathered from the members' own records, and the series may have further members that aren't given here. A pair of members is compared in the methods that have both. The methods disagree on it if two put it in opposite orders, each by more than any stated margin, and it's otherwise too close to tell if one is within that margin. Signs are counted likewise. A percentage is null where the mean size is within the margin. Agreement between methods doesn't show that they're right.", "quantities": [{"quantity": "the threshold at 0 K of dissociative attachment, with the electron on what is lost, in eV", "methods_and_checks": ["A threshold is the least energy that an electron has to bring for the parts at rest, with no barrier or resonance calculated, and a negative one means that the step gives out energy. Single points in PySCF, in a triple-zeta basis with diffuse functions (quadruple zeta for CCSD(T)), on ωB97X-D3(BJ) structures, with a shared spin–orbit shift and, unless the value is vertical, zero-point energy. A member may never have been made. Each ion has the lowest form that any start reached. Other isomers weren't searched for, and may lie lower. Thresholds of attachment aren't checked against measurements."], "members": [{"member": "e⁻ + GeMe2 → GeMe + CH3⁻", "note": "GeMe2 keeps 1 imaginary mode, of up to 65i cm⁻¹, which pushing the atoms that way didn't remove.", "ωB97M-V": 2.68, "PBE0-D3(BJ)": 2.74, "r²SCAN-D4": 2.66, "B2GP-PLYP-D3(BJ)": 2.73, "CCSD(T)": 2.68}, {"member": "e⁻ + GeMe2F → GeMeF + CH3⁻", "ωB97M-V": 1.53, "PBE0-D3(BJ)": 1.78, "r²SCAN-D4": 1.77, "B2GP-PLYP-D3(BJ)": 1.68, "CCSD(T)": 1.57}, {"member": "e⁻ + GeMe2F2 → GeMeF2 + CH3⁻", "ωB97M-V": 3.43, "PBE0-D3(BJ)": 3.48, "r²SCAN-D4": 3.35, "B2GP-PLYP-D3(BJ)": 3.53, "CCSD(T)": 3.53}], "agreement": {"margin": 0.05, "all methods": {"on_each_member's_sign": {"agree": 3, "disagree": 0}, "on_each_pair's_order": {"agree": 3, "disagree": 0}}, "PBE0-D3(BJ) against ωB97M-V": {"on_each_member's_sign": {"agree": 3, "disagree": 0}, "on_each_pair's_order": {"agree": 3, "disagree": 0}, "mean_difference": 0.12, "mean_absolute_difference_as_percent_of_the_mean_size": 4.7, "mean_absolute_difference_in_changes_between_members_as_percent_of_their_mean_size": 10.5}, "r²SCAN-D4 against ωB97M-V": {"on_each_member's_sign": {"agree": 3, "disagree": 0}, "on_each_pair's_order": {"agree": 3, "disagree": 0}, "mean_difference": 0.0467, "mean_absolute_difference_as_percent_of_the_mean_size": 4.5, "mean_absolute_difference_in_changes_between_members_as_percent_of_their_mean_size": 16.8}, "B2GP-PLYP-D3(BJ) against ωB97M-V": {"on_each_member's_sign": {"agree": 3, "disagree": 0}, "on_each_pair's_order": {"agree": 3, "disagree": 0}, "mean_difference": 0.1, "mean_absolute_difference_as_percent_of_the_mean_size": 3.9, "mean_absolute_difference_in_changes_between_members_as_percent_of_their_mean_size": 5.3}, "CCSD(T) against ωB97M-V": {"on_each_member's_sign": {"agree": 3, "disagree": 0}, "on_each_pair's_order": {"agree": 3, "disagree": 0}, "mean_difference": 0.0467, "mean_absolute_difference_as_percent_of_the_mean_size": 1.8, "mean_absolute_difference_in_changes_between_members_as_percent_of_their_mean_size": 5.3}}}, {"quantity": "the threshold at 0 K of dissociative ionisation, in eV", "methods_and_checks": ["A threshold is the least energy that an electron has to bring for the parts at rest, with no barrier or resonance calculated, and a negative one means that the step gives out energy. Single points in PySCF, in a triple-zeta basis with diffuse functions (quadruple zeta for CCSD(T)), on ωB97X-D3(BJ) structures, with a shared spin–orbit shift and, unless the value is vertical, zero-point energy. A member may never have been made. Each ion has the lowest form that any start reached. Other isomers weren't searched for, and may lie lower. The check that follows covers only the members that are marked as within it. On 16 measured thresholds of dissociative ionisation (of halomethanes, three hydrides and three carbonyls), ωB97M-V is off by a mean of 0.25 eV (2.1%), which passes the limit of 3% that was set beforehand, as do its trends."], "members": [{"member": "e⁻ + GeMe2 → GeMe⁺ + CH3 + 2 e⁻", "note": "GeMe2 keeps 1 imaginary mode, of up to 65i cm⁻¹, which pushing the atoms that way didn't remove.", "ωB97M-V": 9.63, "PBE0-D3(BJ)": 9.68, "r²SCAN-D4": 9.65, "B2GP-PLYP-D3(BJ)": 9.64, "CCSD(T)": 9.74}, {"member": "e⁻ + GeMe2F → GeMeF⁺ + CH3 + 2 e⁻", "ωB97M-V": 10.6, "PBE0-D3(BJ)": 10.63, "r²SCAN-D4": 10.52, "B2GP-PLYP-D3(BJ)": 10.61, "CCSD(T)": 10.73}, {"member": "e⁻ + GeMe2F2 → GeMeF2⁺ + CH3 + 2 e⁻", "ωB97M-V": 11.74, "PBE0-D3(BJ)": 11.69, "r²SCAN-D4": 11.57, "B2GP-PLYP-D3(BJ)": 11.71, "CCSD(T)": 11.81}], "agreement": {"margin": 0.05, "all methods": {"on_each_member's_sign": {"agree": 3, "disagree": 0}, "on_each_pair's_order": {"agree": 3, "disagree": 0}}, "PBE0-D3(BJ) against ωB97M-V": {"on_each_member's_sign": {"agree": 3, "disagree": 0}, "on_each_pair's_order": {"agree": 3, "disagree": 0}, "mean_difference": 0.01, "mean_absolute_difference_as_percent_of_the_mean_size": 0.4, "mean_absolute_difference_in_changes_between_members_as_percent_of_their_mean_size": 4.7}, "r²SCAN-D4 against ωB97M-V": {"on_each_member's_sign": {"agree": 3, "disagree": 0}, "on_each_pair's_order": {"agree": 3, "disagree": 0}, "mean_difference": -0.0767, "mean_absolute_difference_as_percent_of_the_mean_size": 0.8, "mean_absolute_difference_in_changes_between_members_as_percent_of_their_mean_size": 9.0}, "B2GP-PLYP-D3(BJ) against ωB97M-V": {"on_each_member's_sign": {"agree": 3, "disagree": 0}, "on_each_pair's_order": {"agree": 3, "disagree": 0}, "mean_difference": -0.00333, "mean_absolute_difference_as_percent_of_the_mean_size": 0.2, "mean_absolute_difference_in_changes_between_members_as_percent_of_their_mean_size": 1.9}, "CCSD(T) against ωB97M-V": {"on_each_member's_sign": {"agree": 3, "disagree": 0}, "on_each_pair's_order": {"agree": 3, "disagree": 0}, "mean_difference": 0.103, "mean_absolute_difference_as_percent_of_the_mean_size": 1.0, "mean_absolute_difference_in_changes_between_members_as_percent_of_their_mean_size": 2.8}}}, {"quantity": "the threshold at 0 K of dissociative attachment, with the electron on what remains, in eV", "methods_and_checks": ["A threshold is the least energy that an electron has to bring for the parts at rest, with no barrier or resonance calculated, and a negative one means that the step gives out energy. Single points in PySCF, in a triple-zeta basis with diffuse functions (quadruple zeta for CCSD(T)), on ωB97X-D3(BJ) structures, with a shared spin–orbit shift and, unless the value is vertical, zero-point energy. A member may never have been made. Each ion has the lowest form that any start reached. Other isomers weren't searched for, and may lie lower. Thresholds of attachment aren't checked against measurements."], "members": [{"member": "e⁻ + GeMe2 → GeMe⁻ + CH3", "note": "GeMe2 keeps 1 imaginary mode, of up to 65i cm⁻¹, which pushing the atoms that way didn't remove.", "ωB97M-V": 2.02, "PBE0-D3(BJ)": 1.82, "r²SCAN-D4": 1.56, "B2GP-PLYP-D3(BJ)": 1.94, "CCSD(T)": 1.91}, {"member": "e⁻ + GeMe2F → GeMeF⁻ + CH3", "ωB97M-V": 1.0, "PBE0-D3(BJ)": 1.01, "r²SCAN-D4": 0.87, "B2GP-PLYP-D3(BJ)": 1.02, "CCSD(T)": 1.0}, {"member": "e⁻ + GeMe2F2 → GeMeF2⁻ + CH3", "ωB97M-V": 0.96, "PBE0-D3(BJ)": 1.03, "r²SCAN-D4": 0.87, "B2GP-PLYP-D3(BJ)": 1.03, "CCSD(T)": 1.07}], "agreement": {"margin": 0.05, "all methods": {"on_each_member's_sign": {"agree": 3, "disagree": 0}, "on_each_pair's_order": {"agree": 2, "disagree": 0, "too_close_to_tell": 1}}, "PBE0-D3(BJ) against ωB97M-V": {"on_each_member's_sign": {"agree": 3, "disagree": 0}, "on_each_pair's_order": {"agree": 2, "disagree": 0, "too_close_to_tell": 1}, "mean_difference": -0.04, "mean_absolute_difference_as_percent_of_the_mean_size": 7.0, "mean_absolute_difference_in_changes_between_members_as_percent_of_their_mean_size": 25.5}, "r²SCAN-D4 against ωB97M-V": {"on_each_member's_sign": {"agree": 3, "disagree": 0}, "on_each_pair's_order": {"agree": 2, "disagree": 0, "too_close_to_tell": 1}, "mean_difference": -0.227, "mean_absolute_difference_as_percent_of_the_mean_size": 17.1, "mean_absolute_difference_in_changes_between_members_as_percent_of_their_mean_size": 34.9}, "B2GP-PLYP-D3(BJ) against ωB97M-V": {"on_each_member's_sign": {"agree": 3, "disagree": 0}, "on_each_pair's_order": {"agree": 2, "disagree": 0, "too_close_to_tell": 1}, "mean_difference": 0.00333, "mean_absolute_difference_as_percent_of_the_mean_size": 4.3, "mean_absolute_difference_in_changes_between_members_as_percent_of_their_mean_size": 14.2}, "CCSD(T) against ωB97M-V": {"on_each_member's_sign": {"agree": 3, "disagree": 0}, "on_each_pair's_order": {"agree": 2, "disagree": 0, "too_close_to_tell": 1}, "mean_difference": 0.0, "mean_absolute_difference_as_percent_of_the_mean_size": 5.5, "mean_absolute_difference_in_changes_between_members_as_percent_of_their_mean_size": 20.8}}}]}